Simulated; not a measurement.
{"formula": "KErO2", "space_group": "R-3m", "property": "effective masses", "method": {"name": "r²SCAN without spin–orbit coupling or phonons, as the bare bands' conductivity masses, averaged over each edge's carriers at 300 K", "program": "Our DFT code and BoltzTraP2 26.3.1", "known_error": "We have no test with 4f electrons in the core, and in our tests against HSE06 with spin–orbit coupling, r²SCAN's mean masses were 8% off for the electrons of 12 semiconductors and 13% off for the holes of nine, which were mostly too light."}, "notes": ["A carrier's mass is the harmonic mean over directions.", "The distance to the next band is the least at one k-point, among the states within 0.1 eV of the edge.", "Real 4f levels, which are left out, can lie within the gap, and then take the place of a band edge.", "Coordinates of k are in the reciprocal axes of the conventional cell.", "The remaining notes are on the crystal's structure and ground state.", "Er is calculated as trivalent, with its 4f electrons held in the core, so their moment and levels are left out. Its PAW file is pslibrary's, regenerated with an added f projector that was set by agreement with VASP.", "The gap in r²SCAN is usually too narrow, but the 4f levels that are left out, above all Pr's and Tb's, can really lie inside a wide gap, and make the real one narrower still."], "caution": "The crystal's structure or ground state is in some doubt; see the notes after the results.", "structure": {"cell": {"a": 3.409, "c": 18.545}, "sites": [["K", "3a", 0, 0, 0], ["Er", "3b", 0, 0, 0.5], ["O", "6c", 0, 0, 0.2282]], "relaxed_in": "r²SCAN", "starting_structure": "a calculated one from the Materials Project"}, "values": {"electron_mass_mₑ": 0.66, "electron_masses_by_direction_mₑ": {"in the ab plane": 0.66, "along c": 0.66}, "electron_density_of_states_mass_mₑ": 1.5, "effective_density_of_conduction_states_at_300_K_per_cm3": 4.5e+19, "conduction_bottom_at": "zone-boundary point k = (0, 0.5, 1)", "distance_to_the_next_conduction_band_eV": 2.62, "hole_mass_mₑ": 1.9, "hole_masses_by_direction_mₑ": {"in the ab plane": 1.4, "along c": 7.3}, "hole_density_of_states_mass_mₑ": 4.0, "effective_density_of_valence_states_at_300_K_per_cm3": 2e+20, "valence_top_at": "Γ", "distance_to_the_next_valence_band_eV": 0.0}, "ground_state": {"method": "r²SCAN", "program": "our DFT code", "energy_above_hull_meV_per_atom": 0, "magnetic_order_without_4f_moments": "none"}, "notes_on_the_results": {"notes": ["Two bands meet at the valence top.", "The remaining notes are on the crystal's structure and ground state.", "Learned potentials relaxed some other structures of this formula and put them higher, and DFT didn't calculate them, so one may still be lower."]}, "run_times": {"this_property": ["Our DFT code, r²SCAN single point with band energies, 5 runs (4 atoms, 196 k-points): from 6 s (bands at 98 k-points) to 11 s (bands at 285 k-points) on 4 vCPUs (AMD EPYC), summing to 44 s.", "BoltzTraP2, band interpolation and Boltzmann transport (4 atoms, 4 bands, 604 irreducible k-points): 10 s on 4 vCPUs (Intel Xeon).", "Together these used 3.6 vCPU-minutes."]}}